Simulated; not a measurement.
{"material": "amorphous Al₅₄Hf₃₂Zr₁₄ oxide", "nominal_atomic_percent": {"Al": 19.78, "Hf": 11.72, "O": 63.37, "Zr": 5.13}, "how_its_cells_were_made": "The learned potential PET-MAD-S 1.6 cooled 6 melts of about 101 atoms (starting temperature 3700 to 4400 K) at 82 to 96 K/ps, with its pressure corrected to DFT's, to 45% of their starting temperature, and then to 300 K in a few ps. VASP, in r²SCAN+rVV10 without spin, then relaxed each glass's atoms and volume at 0 K. Springs kept the hot anions from pairing. So fast a quench leaves more disorder than a real glass has, and the composition may really crystallise or unmix.", "cell": "Number 2 of 6. One cell's values scatter about the glass's.", "atoms_in_the_cell": {"Al": 20, "Hf": 12, "O": 64, "Zr": 5}, "structure": {"method": "A learned potential's quench, last relaxed in r²SCAN+rVV10 by our DFT code.", "cubic_cell_side_angstrom": 10.613, "positions_angstrom": {"Al": [[5.56, 3.5, 4.1], [0.74, 3.26, 2.74], [8.53, 9.27, 4.07], [4.9, 5.05, 1.52], [5.44, 9.12, 0.99], [3.52, 4.47, 6.42], [7.4, 7.1, 2.23], [4.29, 5.88, 9.14], [3.03, 3.45, 0.1], [2.87, 5.47, 3.91], [6.33, 4.91, 7.2], [8.17, 9.81, 8.55], [0.19, 4.36, 10.46], [7.59, 3.24, 9.45], [4.2, 9.93, 6.6], [6.66, 7.82, 5.51], [2.44, 7.65, 5.84], [1.62, 2.8, 8.13], [4.93, 0.99, 9.42], [1.06, 6.79, 8.92]], "Hf": [[0.3, 10.26, 9.61], [8.44, 4.22, 1.58], [8.08, 5.35, 4.69], [5.1, 10.48, 4.09], [9.88, 1.64, 7.02], [8.2, 1.66, 3.76], [9.93, 8.04, 6.79], [10.29, 6.9, 1.51], [5.77, 1.78, 1.55], [2.3, 0.86, 1.49], [1.27, 10.54, 4.41], [0.3, 4.91, 5.86]], "O": [[2.04, 2.99, 1.45], [0.12, 6.31, 7.55], [5.63, 0.09, 0.19], [9.56, 2.76, 2.73], [8.62, 6.1, 0.44], [2.23, 10.24, 10.33], [1.39, 1.56, 3.24], [0.77, 1.32, 8.56], [6.91, 3.17, 0.51], [5.42, 7.19, 9.24], [7.1, 10.2, 3.93], [4.64, 5.18, 7.57], [4.21, 4.74, 10.49], [4.96, 8.93, 2.7], [1.26, 7.08, 2.57], [4.91, 3.51, 2.34], [5.04, 0.84, 5.99], [8.29, 1.29, 5.74], [3.29, 8.44, 7.14], [6.04, 1.79, 3.76], [3.87, 1.91, 10.58], [8.79, 5.87, 2.84], [2.28, 5.77, 6.1], [8.38, 8.03, 8.49], [4.09, 10.46, 8.36], [6.96, 8.25, 0.79], [0.45, 6.1, 10.33], [5.89, 2.32, 8.76], [0.25, 3.49, 7.29], [7.28, 3.85, 3.45], [4.14, 4.42, 4.74], [2.0, 9.72, 2.56], [2.77, 6.69, 9.07], [3.2, 7.24, 4.34], [1.03, 8.55, 8.68], [1.66, 3.76, 9.62], [0.21, 0.65, 0.88], [8.31, 2.36, 8.1], [4.16, 0.77, 2.41], [1.35, 4.43, 4.04], [7.14, 4.9, 8.78], [6.37, 3.65, 5.93], [3.15, 10.14, 5.06], [8.81, 10.47, 10.03], [10.34, 8.67, 0.5], [3.0, 3.04, 7.18], [0.65, 1.15, 5.76], [3.57, 5.85, 2.3], [3.92, 8.33, 0.48], [7.67, 0.97, 1.87], [6.85, 7.07, 3.94], [0.01, 4.61, 1.59], [9.7, 10.13, 7.64], [6.74, 10.48, 7.94], [9.68, 6.45, 5.35], [9.3, 3.88, 5.26], [8.32, 8.61, 5.68], [7.0, 6.27, 6.32], [9.22, 3.63, 10.28], [8.82, 8.35, 2.58], [5.39, 8.94, 5.67], [0.88, 8.58, 5.63], [6.44, 5.78, 1.46], [9.69, 10.55, 3.63]], "Zr": [[6.62, 1.61, 6.95], [3.05, 7.97, 2.4], [7.32, 6.85, 9.75], [9.21, 10.19, 1.4], [3.16, 8.8, 9.21]]}}, "density": {"method": "The volume that VASP's r²SCAN+rVV10 gave after the learned potential's quench.", "known_error": "It was 4% from the measured density (root mean square) in 45 oxide glasses and dense films.", "g_per_cm3": 5.78}, "thermal_conductivity": {"method": "Calculated by the harmonic theory of Allen and Feldman, in r²SCAN+rVV10 without spin, by our plane-wave PAW DFT code. That relaxed the cell's atoms again at its volume, to 0.003 eV/Å, and found its force constants by perturbation theory, at 500 eV and Γ. They were interpolated to 4×4×4 wavevectors, with the long-ranged forces of the Born charges. A mode's diffusivity sums its couplings to the others by the heat flux, and we gave that sum's delta function a Gaussian's standard deviation of 1.3 meV, which is four spacings of the lower half of the modes. The modes have Bose–Einstein statistics, and the structure is frozen at every temperature. Anharmonicity, the long free paths of sound waves, any electrons' heat and a film's interfaces are left out.", "known_error": "It usually reads low, and it failed its check on films. For about 55 bulk oxide glasses at room temperature, it gave a median 0.8 of the measured value, and 0.65 to 1.1 for eight in ten. About a quarter of those were measured as diffusivities, which we multiplied by our own heat capacities. For 19 oxide and nitride films the median was 0.8 too, but that range was 0.5 to 1.6, and it predicted the changes between one laboratory's films no better than assuming none. In–Zn and In–Ga–Zn oxides read 0.45 to 0.75, and no oxide of Hf or Zr could be checked. Other temperatures are nearly unchecked, and the cold values can be much lower still, as Si₃N₄'s was at 100 K.", "at_300_k_w_per_m_k": 0.936, "along_x_y_and_z_at_300_k_w_per_m_k": [0.937, 0.871, 1.0], "by_temperature_w_per_m_k": {"100 K": 0.387, "150 K": 0.582, "200 K": 0.736, "250 K": 0.852, "300 K": 0.936, "400 K": 1.04, "500 K": 1.11, "600 K": 1.15}}, "dielectric_response": {"method": "Perturbation theory in r²SCAN+rVV10 by our DFT code, on a shifted 2×2×2 mesh, with the ions' part from the harmonic modes at Γ. One soft mode can dominate that part in a cell.", "known_error": "These weren't themselves checked against measurements. In 356 oxide cells both constants were a median 2% above those of a method in VASP, whose static constant erred by about 25% against measured oxides. That one was 1.6 to 1.8 times too high for five of nine films with much La or Zr, and only 0.4 to 0.6 of the four highest measured constants, those of Nb₂O₅, SrTa₂O₆, LaLuO₃ and a bismuth borate.", "electronic_dielectric_constant": 3.59, "static_dielectric_constant": 16.0, "mean_born_charges_e": {"Al": 2.88, "Hf": 4.77, "O": -2.18, "Zr": 4.91}}, "run_times": ["r²SCAN+rVV10 relaxation, perturbation theory with a field and Allen–Feldman sums in our DFT code (101 atoms): 560 s on 16 vCPUs (AMD EPYC)."]}